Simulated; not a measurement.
{"formula": "KGe3As3", "space_group": "Pnma", "property": "effective masses", "method": {"name": "r²SCAN+rVV10 without spin–orbit coupling or phonons, as the bare bands' conductivity masses, averaged over each edge's carriers at 300 K", "program": "The DFT code and BoltzTraP2 26.3.1", "known_error": "In our tests against HSE06 with spin–orbit coupling, r²SCAN's mean masses were 8% off for the electrons of 12 semiconductors and 13% off for the holes of nine, which were mostly too light."}, "notes": ["A carrier's mass is the harmonic mean over directions.", "The distance to the next band is the least at one k-point, among the states within 0.1 eV of the edge.", "Coordinates of k are in the reciprocal axes of the conventional cell."], "caution": "The crystal's structure or ground state is in some doubt; see the notes after the results.", "values": {"electron_mass_mₑ": 0.36, "electron_masses_by_direction_mₑ": {"along b": 0.16, "along a": 0.99, "along c": 1.2}, "electron_density_of_states_mass_mₑ": 0.97, "effective_density_of_conduction_states_at_300_K_per_cm3": 2.4e+19, "conduction_bottom_at": "near k = (0.3, 0, 0)", "distance_to_the_next_conduction_band_eV": 0.0, "hole_mass_mₑ": 0.71, "hole_masses_by_direction_mₑ": {"along c": 0.48, "along b": 0.68, "along a": 1.5}, "hole_density_of_states_mass_mₑ": 1.1, "effective_density_of_valence_states_at_300_K_per_cm3": 2.9e+19, "valence_top_at": "near k = (0, 0.08, 0)", "distance_to_the_next_valence_band_eV": 0.16}, "structure": {"cell": {"a": 9.875, "b": 3.817, "c": 18.816}, "sites": [["K", "4c", 0.2367, 0.25, 0.0467], ["Ge", "4c", 0.0075, 0.25, 0.6305], ["Ge", "4c", 0.3267, 0.25, 0.3451], ["Ge", "4c", 0.3984, 0.25, 0.7457], ["As", "4c", 0.0231, 0.25, 0.8688], ["As", "4c", 0.1286, 0.25, 0.4203], ["As", "4c", 0.256, 0.25, 0.2221]], "relaxed_in": "r²SCAN+rVV10", "starting_structure": "a calculated one from the Materials Project"}, "ground_state": {"method": "r²SCAN+rVV10", "program": "dft", "energy_above_hull_meV_per_atom": 13, "magnetic_order": "none"}, "notes_on_the_results": {"notes": ["The remaining notes are on the crystal's structure and ground state.", "The crystal lies 13 meV per atom above another structure of this formula, one built by analogy with a form of KSi₃As₃, in space group Pbam.", "At its size, the gap in r²SCAN+rVV10 is typically 20 to 40% too narrow, by our tests, and can be under half the real one."]}, "run_times": {"this_property": ["r²SCAN+rVV10 single point with band energies, 7 runs (28 atoms, 32 k-points): from 13 s (bands at 2 k-points) to 2.0 min (bands at 320 k-points) on 16 vCPUs (AMD EPYC), summing to 9.3 min.", "BoltzTraP2, band interpolation and Boltzmann transport (28 atoms, 8 bands, 643 irreducible k-points): 9 s on 4 vCPUs (AMD EPYC).", "Together these used 2.5 vCPU-hours."]}}